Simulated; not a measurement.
{"formula": "VPd3", "space_group": "I4/mmm", "property": "vacancy", "of": {"defect": "Pd vacancy", "site": ["Pd", "2b", 0, 0, 0.5], "charge": 0}, "method": {"name": "r²SCAN supercell, relaxed in a fixed cell", "program": "dft", "known_error": "In 25 pure metals the vacancy's energy was 0.3 eV from the measured one on average and up to 1.1 eV off; no alloy or metallic compound was checked, and of magnetic compounds only two oxides, whose O vacancies were 0.3 and 0.9 eV too high."}, "notes": ["It is in an antiferromagnetic supercell of 64 atoms that repeats every 10.9 Å.", "In the compound the chemical potential of Pd is at most its element's, and wherever it is lower, the vacancy costs less by as much.", "An element's sites are numbered in the order in which the structure lists them.", "The remaining notes are on the crystal's structure and ground state.", "r²SCAN can give a metal moments that are too large, or that the real one lacks, and can choose the wrong order."], "values": {"formation_energy_with_its_atom_put_in_its_element_eV": 1.48, "the_same_with_no_atom_moved_eV": 1.63, "element_as": "fcc Pd (space group Fm-3m, ferromagnetic in r²SCAN, unlike the real metal; the moments lower it by about 10 meV per atom)", "change_of_net_moment_muB": 0.2}, "structure": {"cell": {"a": 3.849, "c": 7.827}, "sites": [["V", "2a", 0, 0, 0], ["Pd", "2b", 0, 0, 0.5], ["Pd", "4d", 0, 0.5, 0.25]], "relaxed_in": "r²SCAN", "starting_structure": "a measured one from the Crystallography Open Database"}, "ground_state": {"method": "r²SCAN", "program": "dft", "energy_above_hull_meV_per_atom": 0, "magnetic_order": "antiferromagnetic"}, "notes_on_the_results": {"notes": ["Of the sites that DFT relaxed, the cheapest is Pd1.", "Relaxing moves the nearest atoms: 4 V by 0.01 Å outwards on average; 8 Pd by 0.08 Å inwards on average.", "A learned potential (PET-OMat) gave DFT its first guesses, and found no other low minimum by pushing the atoms around this vacancy. Also relaxed: Pd2, 0.39 eV higher (its largest move is Pd's 0.10 Å)."]}, "run_times": {"this_property": ["The learned potential PET-OMat, relaxations of a supercell with a vacancy (63 atoms, 2 defect positions): 28 s on 16 vCPUs (Intel Xeon).", "r²SCAN relaxation in a fixed cell, 3 runs (16 k-points, spin-polarised): from 99 s (63 atoms, 3 steps) to 4.2 min (63 atoms, 4 steps) on 16 vCPUs (AMD EPYC), summing to 8.1 min.", "r²SCAN single point, 4 runs (spin-polarised): from 23 s (8 atoms, 1,440 k-points) to 7.5 min (63 atoms, 180 k-points) on 16 vCPUs (AMD EPYC), summing to 12 min.", "r²SCAN single point (8 atoms, 128 k-points, spin-polarised): 11 s on 4 vCPUs (AMD EPYC).", "Together these used 5.6 vCPU-hours.", "Its runs, timed or not, include those on the perfect crystal, but not any shared ones behind its element's energy."]}}